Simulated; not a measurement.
{"formula": "BiScO4", "space_group": "Cmmm", "property": "point defect", "of": {"defect": "F on O's site", "site": ["O", "4g", 0.3059, 0, 0]}, "method": {"name": "HSE06 supercell at one k-point, with the atoms held where r²SCAN left them after a search in PBEsol, and corrected for its size", "program": "VASP 6.6.1, with our DFT code for the band gap and the permittivities, and pydefect 0.10.1 for the correction", "known_error": "Twenty donors' levels were 0.13 eV from measured ones on average, but the eight deeper than 0.1 eV were 0.3 off and the worst 1.2."}, "notes": ["Charges from +1 to −1 were calculated, in a supercell of 72 atoms whose images lie 9.7 Å apart. There, at one mean-value k-point, away from Γ, VASP relaxed eleven defect structures with PBEsol, and then, with r²SCAN, the best at each charge that the defect held. A relaxation stops, often at its first step in the second functional, once it is predicted to gain under 4 meV more in the first or 8 meV in the second, and that gain is counted. One that runs out of steps may have up to 50 meV left. The size correction (after Kumagai and Oba) uses a static permittivity of 16.5 to 17.6 by axis. Of two sites it is on the one that is lowest at a charge of +1, by 0.31 eV in PBEsol. Its other charges were started only there, and on another site its levels may differ.", "Only the nearest neighbours are listed, so longer bonds may be left out.", "A shallow level's depth isn't the hybrid's own, since the model takes its mass and permittivity from the study in r²SCAN."], "structure": {"cell": {"a": 6.735, "b": 6.992, "c": 3.282}, "sites": [["Bi", "2a", 0, 0, 0], ["Sc", "2c", 0.5, 0, 0.5], ["O", "4g", 0.3059, 0, 0], ["O", "4j", 0, 0.1952, 0.5]], "relaxed_in": "r²SCAN", "starting_structure": "a calculated one from the Alexandria database"}, "values": {"host_band_gap_eV": 1.75, "stable_charges": [1, 0], "transition_levels": [{"charges": "+1/0", "above_valence_band_eV": 1.74, "below_conduction_band_eV": 0.01, "kind": "shallow donor"}]}, "ground_state": {"method": "r²SCAN", "program": "our DFT code", "energy_above_hull_meV_per_atom": 22, "magnetic_order": "none"}, "notes_on_the_results": {"notes": ["VASP then ran HSE06 on two of the defect's structures and on the perfect cell, with the atoms held. Those are the states that were stable in r²SCAN or might become so, and the hybrid hasn't tested any other charge. The valence-band top is the perfect cell's highest level, moved by r²SCAN's step from its k-point to the true top, and the gap of 1.7 eV is HSE06's by our DFT code. These values leave out spin–orbit coupling, which widens the ground state's gap by 0.04 eV.", "As the Fermi level rises through the gap, the defect's charge goes from +1 to 0. (+1/0) is shallow: no deeper state of its electron was found, and a hydrogen-like model with a calculated band mass of 0.26 free-electron masses binds it by roughly 0.013 eV. No negative state was found to be stable in the gap.", "Counting from the valence-band top, the study from r²SCAN's energies, in the same gap, has (+1/0) shallow, about 0.013 eV from the conduction-band bottom by a hydrogen-like model.", "At a charge of +1, it has 2 Sc at 2.19 Å, 1 Bi at 2.23 Å and 1 O at 2.57 Å, where O had 1 Bi at 2.06 Å, 2 Sc at 2.10 Å and 1 O at 2.62 Å.", "The remaining notes are on the crystal's structure and ground state.", "At its size, the gap in r²SCAN is typically 20 to 40% too narrow, by our tests, and can be under half the real one."]}, "run_times": {"this_property": ["Our DFT code, r²SCAN single point (6 atoms, 128 k-points): 5 s on 4 vCPUs (AMD EPYC).", "Our DFT code, HSE06 single point with band energies (6 atoms, 216 k-points, bands at 1 k-point): 31 s on 16 vCPUs (AMD EPYC).", "Our DFT code, r²SCAN single point with band energies (6 atoms, 216 k-points, bands at 4 k-points): 6 s on 4 vCPUs (AMD EPYC).", "Our DFT code, r²SCAN DFPT Γ-point phonons, permittivity and Born charges with their ground state (6 atoms, 512 k-points, further k-points of its own for the field's response): 42 s on 16 vCPUs (AMD EPYC).", "pydefect, finite-size charge corrections, 15 runs: 2 to 3 s each on 4 vCPUs (AMD EPYC), summing to 32 s.", "Its runs, timed or not, include those on the perfect crystal, and the semilocal search for the defect's structures."]}}